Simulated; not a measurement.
{"formula": "La8InGa2", "space_group": "Immm", "property": "optical response and colour of a metal", "method": {"name": "r²SCAN", "program": "dft", "known_error": "In our tests on 21 metals, its reflectance near 633 nm missed the measured one by 4 percentage points in the median, but by 19 to 28 in copper, TiN and AuAl₂, and in an earlier test by 38 in VN."}, "notes": ["The spectrum is that of independent particles, without local fields or spin–orbit coupling. The free electrons' damping isn't calculated, but taken as 0.1 eV. The transitions between bands are smeared by 0.1 eV, and their lifetimes, which would smooth peaks and dips, are left out.", "A reflectance is a flat surface's at normal incidence, and the colour is that of its mirror reflection in daylight. They and ε are means over polarisations. The film is free-standing and has that mean ε, and the sunlight is AM1.5G. The sphere is far smaller than the wavelength, and a value for a range is a mean over photon energy.", "r²SCAN misplaces the f levels of La, so the transitions from or to them are unreliable.", "The lowest plasmon is taken as the first energy at which ε₁ rises through zero with an ε₂ under 2, or under 5 if that zero is sharp. The strongest peak of energy loss can lie far higher. Over 8 eV ε₁ often grazes zero, so the plasmon can be many eV wide, and another zero could have counted. Its energy hasn't been tested against measurement."], "structure": {"cell": {"a": 5, "b": 8.861, "c": 15.545}, "sites": [["La", "4g", 0, 0.3327, 0], ["La", "4i", 0, 0, 0.1525], ["La", "8l", 0, 0.2237, 0.344], ["In", "2b", 0, 0.5, 0.5], ["Ga", "4j", 0.5, 0, 0.305]], "relaxed_in": "r²SCAN", "starting_structure": "a calculated one from the Alexandria database"}, "values": {"unscreened_plasma_energy_of_free_electrons_eV": 2.39, "least_unscreened_plasma_energy_over_polarisations_eV": 2.33, "polarisation_of_plasmon_and_onset": "none, as they are those of the mean ε", "lowest_plasmon_eV": 10.72, "interband_onset_eV": null, "reflectance_percent": {"450 nm": 64, "550 nm": 65, "633 nm": 66, "650 nm": 66}, "permittivity_at_633_nm": {"ε1": -10, "ε2": 24}, "interband_ε2": {"0.5 eV": 91, "0.75 eV": 59, "1 eV": 45, "1.25 eV": 40, "1.5 eV": 37, "2 eV": 24, "3 eV": 10, "5 eV": 5.3}, "plasmonic_quality_−ε1/ε2_at_633_nm": 0.42, "colour_CIELAB": {"L*": 85, "a*": 0, "b*": 1, "C*": 1}, "sunlight_absorbed_by_an_opaque_piece_percent": 34, "daylight_through_a_10_nm_film_percent": 20, "width_of_hyperbolic_range_eV": 0.0, "absorption_of_a_small_sphere_in_water_um2_per_um3": {"400 to 700 nm": 15, "700 to 1350 nm": 3.8}, "mean_interband_ε2_from_800_to_2500_nm": 51}, "ground_state": {"method": "r²SCAN", "program": "dft", "energy_above_hull_meV_per_atom": 75, "magnetic_order": "none"}, "notes_on_the_results": {"notes": ["The free electrons' plasma energy is 2.39 eV (2.3 along a, 2.4 along b and 2.4 along c). With the transitions between bands, the lowest plasmon lies at 10.72 eV, where the mean ε₁ rises through zero and ε₂, with the free electrons' part, is 0.59.", "The mean ε₂ of the transitions between bands is already over 1 at 0.3 eV, the lowest energy that is looked at, so no onset is given. A clear window, in which it stays under 1 just above the plasmon, is looked for only where the plasmon lies under 5 eV.", "At 633 nm, depending on the polarisation, it reflects 63% along a, 69% along b and 65% along c, a contrast of 6 points.", "The absorption of a small sphere of it in water has no strong, clear peak between 0.5 and 5 eV, but rises to 99 μm² per μm³ by 5 eV. The sphere's plasmon needs ε₁ near −3.5 and a small ε₂.", "From 0.99 eV to 1.52 eV, ε₁ is negative for one polarisation and positive for another. But to count as hyperbolic it has to be larger in size than ε₂ in both, and no such range is 0.05 eV wide. Within that stretch it comes nearest at 1.08 eV, where ε is 3.7 + 39i along a, −4.2 + 53i along b and −4.5 + 44i along c."]}, "run_times": {"this_property": ["r²SCAN single point with independent-particle optics (11 atoms, 192 k-points, 96-point k-mesh for the optics, 255 bands, k·p interpolation between the k-points): 7.0 min on 4 vCPUs (Intel Xeon)."]}}